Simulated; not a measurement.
{"step": "Ru(PhEt)(chd)* → Ru(PhEt)* + chd*", "covered_by": "NH*, 10 in the cell, or 5.9 a nm²", "abbreviations": {"PhEt": "ethylbenzene, C8H10", "chd": "1,3-cyclohexadiene, C6H8"}, "face": "Ru(10-15)", "about": "Part of a network of reactions for the thermal atomic layer deposition of Ru on itself. The slab was cut from the crystal at rev-vdW-DF2's lattice (a = 2.711, c = 4.276 Å), and is 7.2 Å thick, with its lowest 50% of atoms held. It has narrow (0001) terraces, between steps of both close-packed sorts. In rev-vdW-DF2's tests of this slab with Cl, CO and an adatom, a finer k-mesh than the energies' moved an energy of adsorption by up to 0.01 eV (0.6%), a wider cell (where the site was the same) by 0.01 eV (0.6%), and more held layers by 0.13 eV (7.0%), where the percentages are of those energies' mean size.", "method": "Plane-wave PAW DFT in our DFT code. rev-vdW-DF2 made the structures and vibrations, from starts that learned potentials proposed, and r²SCAN+rVV10, optB88-vdW and RPBE are single points on those structures. optB88-vdW is close kin to rev-vdW-DF2, so their agreement shows little. RPBE has no dispersion, so it binds large fragments too weakly, to the slab and to each other. A star marks what is adsorbed. Energies are electronic, with no zero-point energy unless they say so. PET-MAD ran with D3 dispersion. The slab is Ru100, with its lowest 50 atoms held, in a cell of 1.69 nm² by 25 Å, with a dipole correction. Its k-mesh is 2×2 shifted for structures and 2×2 shifted for energies, which are extrapolated from a Gaussian smearing of 0.2 eV. Each energy had a search for lower electronic states. rev-vdW-DF2's also tested for a magnet, and the other methods have spin only where it found one. In a bond or a structure the slab's atoms are marked (s) and the layer's (l), and z is from the slab's highest atom under the layer alone. Atoms count as bonded within 1.22 times the sum of their covalent radii plus 0.1 Å, and hollows of different stacking aren't told apart. Wavenumbers are with the slab held still, so by the reduced mass the stretch of a bond to one of its atoms is too low, by up to about half where that atom is much the lighter. The layer is held still too, so the stretch of a heavy atom's bond to one of its light atoms can be several times too low. The layer's copies are spectators, and whatever the equation names is added to them. Every structure has that same count, which stay whole on the slab but are arranged anew, and its energy is taken against the layer alone, as its own search arranged it, which needn't be the lowest way. What is added can squeeze the spectators into the rest of a small cell, which can cost more than on a wide face at this coverage. Only a metal atom that is added, bare or in a complex, may bond to spectators, and not if one of its ligands is their like. Any other bond to one counts as another species, and so as another step. Whether such a layer would form, or last at a process's temperature, isn't tested here. Each reactant and product is at its lowest found, in a cell of its own with the whole layer. But Ru(PhEt)(chd)* was sought by landing the free molecule, so a lower form may lie behind a barrier. A path may pass through such a form, and the values still count from the given one.", "the_layer_alone_in_rev-vdW-DF2": {"copies_by_their_bonds": {"N to 3 Ru": 8, "N to 4 Ru": 2}}, "search": "The learned potential PET-MAD began 32 scans, tried tops in 96 further arrangements of the spectators, and refined the lowest. DFT tried 4 of its lowest paths, and a lower one may exist. Moves between sites, of the spectators too, are taken to be faster than the step.", "known_errors": ["Against 15 barriers of small molecules on Ru, Rh, Ir and NiAl, derived from measurements (three are those of functionals that match molecular beams, one of them RPBE), the mean absolute error was 0.41 eV (46% of the mean size) in rev-vdW-DF2, 0.50 (55%) in r²SCAN+rVV10, 0.35 (39%) in optB88-vdW and 0.16 (18%) in RPBE. On average rev-vdW-DF2 put the 7 from the gas 0.56 eV (77%) too low, the 5 splittings on the surface 0.29 eV (31%) too low and the 3 recombinations 0.28 eV (22%) too high. In rev-vdW-DF2, 29 differences between them of over 0.2 eV (0.87 on average) were 58% off, and 86% had the right sign. So rev-vdW-DF2 missed our pass mark (0.2 eV and 25%, with differences under 50% off and 85% right in sign). RPBE met it. Trends between faces are barely tested. No measured case had a halogen, a precursor or a large ligand, or was on Mo or a silicide.", "In all 26 whole reactions that were checked against tabulated enthalpies (of metal halides, carbonyls and RuO₄), all four methods put the way from the gaseous precursor to the film too far uphill, by a mean 1.6 to 1.9 eV a molecule (47% to 57% of the mean size). Their spread doesn't show this error, and how it's shared among the steps is unknown.", "That check is of clean faces. Among spectators only two values were checked, water's binding among O on Ru and CO's barrier to burning among O on Rh (with 0.44 of a layer, against the measured 0.5), and the mean absolute error was 0.18 eV (20% of the mean size) in rev-vdW-DF2, 0.33 (37%) in r²SCAN+rVV10, 0.18 (21%) in optB88-vdW and 0.27 (30%) in RPBE. These are too few for a pass.", "A lower arrangement may exist. A fragment that is no step's reactant has seldom had such a start.", "Of 161 random states and tops on covered faces, a search twice as long from another seed found one lower by over 0.1 eV for 29 (18%), by 1.12 eV at most, and only a higher one for 25. It found one for 1 of the 2 that had none.", "In 14 random cases with no spin in the narrower cells, VASP's r²SCAN+rVV10 gave the saddles' heights over their two ends within 0.008 eV of this program's on average (1.0% of their mean size), and 0.04 eV at worst."], "outcome": "On the lowest proposed path DFT found no saddle, and its start relaxed straight to the products. The top is no stationary point: DFT relaxed it with its reacting coordinates held where PET-MAD's path was highest, and with springs on any other bond within the adsorbate that was about to part.", "top_above_the_reactants_eV": {"covered": {"r²SCAN+rVV10": 0.03, "optB88-vdW": -0.07, "RPBE": -0.2}, "clean": {"rev-vdW-DF2": 0.53, "r²SCAN+rVV10": 0.51, "optB88-vdW": 0.54, "RPBE": 0.65}}, "top_above_the_free_molecule_eV": {"covered": {"r²SCAN+rVV10": -3.38, "optB88-vdW": -2.93, "RPBE": 0.47, "signs": "differ, but only by RPBE's"}, "clean": {"rev-vdW-DF2": -5.01, "r²SCAN+rVV10": -5.7, "optB88-vdW": -4.84, "RPBE": -1.77}}, "entrance": "PET-MAD pressed the molecule through the layer onto the slab and lifted it off in several ways, and DFT relaxed only the highest point of the lowest one or two, with the height of its centre held and springs that keep its bonds from stretching far, which can raise it. A point whose layer then moved by over 0.8 Å is passed over, so the easiest way in may be lower. It lay 3.4 Å from the slab, and at -0.31 eV against the free molecule in rev-vdW-DF2. So no clear barrier over the gas was seen, but the potential may hide one further in.", "rates": {"about": "By transition-state theory, at kT/h over the highest in free energy of the top and the two sides, with no tunnelling, diffusion or count of equivalent paths. Where two fragments meet, a constant is per site, and is to be multiplied by both coverages. The adsorbate's atoms vibrate harmonically on a rigid slab, with imaginary modes and those under 50 cm⁻¹ raised to that, which understates the entropy of what is loosely bound. They leave out the layer's own vibrations and the entropy of its arrangements. The products apart have no energy here, so no rise to them is counted.", "°C": [200, 300, 400], "forward": "In every method its free energy only falls, so it's at the theory's ceiling of kT/h, about 1e13 per s.", "from_the_gas": {"about": "Of an ideal gas that is trapped at every collision, and then either leaves or takes this step, on 15 sites a nm². It assumes a free way to where the path begins, which may be a ready hole in the layer, so the real chance may be orders of magnitude lower.", "collisions_per_site_and_s_at_10_Pa": [4800.0, 4300.0, 4000.0], "log10_chance_per_collision_if_the_way_in_is_free": {"rev-vdW-DF2": [0.0, 0.0, 0.0], "r²SCAN+rVV10": [0.0, 0.0, 0.0], "optB88-vdW": [0.0, 0.0, 0.0], "RPBE": [-13.4, -12.1, -11.2], "range": [13.4, 12.1, 11.2], "range_without_RPBE": [0.0, 0.0, 0.0]}}}, "in_rev-vdW-DF2": {"apart": {"Ru(PhEt)(chd)*": "Ru to 5 Ru; C to 1 Ru (×8); C to 2 Ru"}, "along_the_path": {"top": {"eV_against_the_top_on_the_structures_mesh": 0.0, "parting_Ru1–C24_Å": 2.94, "bonded": "Ru to 5 Ru; C to 1 Ru (×7)"}, "after": {"eV_against_the_top_on_the_structures_mesh": -0.1, "parting_Ru1–C24_Å": 2.9, "bonded": "Ru to 5 Ru; C to 1 Ru (×8); H to 1 Ru"}}, "at_the_top": {"bonds_to_the_slab_Å": {"Ru1–Ru(s)": [2.42, 2.63, 2.67, 2.69, 2.69], "C10–Ru(s)": [2.24], "C12–Ru(s)": [2.36], "C14–Ru(s)": [2.2], "C20–Ru(s)": [2.33], "C22–Ru(s)": [2.19], "C24–Ru(s)": [2.21], "C32–Ru(s)": [2.14]}, "own_bonds_Å": {"C2–C6": 1.54, "C6–C9": 1.5, "C9–C10": 1.43, "C10–C12": 1.45, "C12–C14": 1.44, "Ru1–C16": 2.19, "C14–C16": 1.46, "Ru1–C18": 2.23, "C9–C18": 1.42, "C16–C18": 1.45, "C20–C22": 1.46, "C22–C24": 1.44, "C24–C26": 1.52, "C26–C29": 1.53, "C20–C32": 1.43, "C29–C32": 1.52}, "bader_charge_e": -0.71, "bader_charges_e": {"Ru1": 0.17, "C2": 0.03, "C6": 0.04, "C9": -0.0, "C10": -0.12, "C12": -0.12, "C14": -0.1, "C16": -0.11, "C18": -0.13, "C20": -0.12, "C22": -0.12, "C24": -0.14, "C26": 0.06, "C29": 0.03, "C32": -0.13}, "work_function_eV": {"the_layer_alone": 3.76, "with_it": 3.39}, "wavenumbers_cm-1": "11 43 60 67 72 83 97 109 121 148 161 176 191 209 243 277 296 330 354 357 389 415 423 486 497 520 522 561 568 644 690 710 720 742 751 772 779 788 807 812 856 858 860 884 896 911 942 949 974 982 997 1030 1042 1060 1086 1095 1115 1125 1160 1167 1195 1214 1270 1272 1276 1288 1311 1315 1343 1350 1353 1370 1372 1391 1418 1419 1428 1437 1441 1446 1459 2811 2872 2898 2936 2938 2954 2986 2999 3000 3003 3011 3011 3013 3021 3025 3034 3056 3071", "to_the_nearest_spectators_Å": ["H13–H(l) 1.86", "H8–H(l) 2.14", "H8–H(l) 2.20"], "structure_Å": "Ru1 0.00 0.00 0.70; C2 0.88 -3.95 4.13; H3 1.76 -4.57 4.35; H4 0.93 -3.04 4.74; H5 -0.02 -4.51 4.43; C6 0.83 -3.61 2.63; H7 1.75 -3.07 2.34; H8 0.78 -4.54 2.04; C9 -0.36 -2.76 2.28; C10 -1.61 -3.38 2.01; H11 -1.72 -4.41 2.36; C12 -2.80 -2.56 1.88; H13 -3.75 -3.02 2.17; C14 -2.71 -1.13 1.98; H15 -3.59 -0.59 2.35; C16 -1.42 -0.51 2.29; H17 -1.49 0.41 2.88; C18 -0.26 -1.35 2.45; H19 0.61 -0.99 3.01; C20 1.41 4.69 1.84; H21 2.16 5.49 1.85; C22 1.90 3.32 1.89; H23 2.98 3.18 1.98; C24 0.99 2.27 2.28; H25 1.48 1.37 2.68; C26 -0.20 2.75 3.11; H27 0.21 3.03 4.11; H28 -0.92 1.95 3.30; C29 -0.92 3.96 2.52; H30 -1.50 3.61 1.64; H31 -1.66 4.37 3.23; C32 0.06 5.05 2.12; H33 -0.14 6.06 2.48; Ru(s) 0.61 0.60 -1.79; Ru(s) -0.60 -1.63 -0.98; Ru(s) -1.94 0.74 -1.00; Ru(s) 2.56 0.06 -0.06; Ru(s) 1.14 2.36 0.08; Ru(s) -1.81 -3.83 -0.18; Ru(s) -3.15 -1.43 -0.16; Ru(s) 0.01 4.86 -0.01; H(l) -4.69 -3.85 0.80; H(l) 2.63 -4.53 0.97; H(l) 1.41 -6.63 1.75"}}, "notes": ["Where a top lies below the reactants or the products, the barrier is only the rise to the higher of those.", "In RPBE the reactant lies above the free molecule at this structure, so barriers and rates from that state mean little there."], "doubts": ["Some of these results are doubtful; see the notes after them."], "notes_on_the_results": {"doubts": ["Ru(PhEt)(chd)* is 0.29 eV higher in rev-vdW-DF2 in the lowest pose found with no bond past the usual limit.", "Ru(PhEt)(chd)* has a ring that lies on the surface, and holds its Ru by only one carbon, so it's well on the way to splitting.", "On PET-MAD 9 of 56 starts of Ru(PhEt)(chd)* broke up, so it may split where it reaches the slab, as most of those starts put it in a ready hole in the layer. Its state is only the lowest that stayed whole.", "Ru(PhEt)(chd)* on the clean face is 0.23 eV higher in rev-vdW-DF2 in the lowest pose found with no bond past the usual limit.", "Ru(PhEt)(chd)* on the clean face has a ring that lies on the slab, and holds its Ru by only one carbon, so it's well on the way to splitting.", "In rev-vdW-DF2 1 of 3 starts of Ru(PhEt)(chd)* on the clean face didn't stay as they were. The lowest of those became Ru(PhEt)* + chd*, 0.43 eV above the given state, which may be short-lived."]}, "run_times": ["a search for a fragment's layers with the learned potential PET-MAD (170 atoms): 4,888 s on 16 vCPUs (AMD EPYC).", "anneals by molecular dynamics, and relaxations with a learned potential, and not DFT (120 atoms): 128 s on one shared H100.", "relaxations with a learned potential, and not DFT (120 atoms): 1 s on one shared H100.", "rev-vdW-DF2 relaxation of a slab in our DFT code, 5 runs (120 atoms): 234 to 548 s each on 16 vCPUs (AMD EPYC, Intel Xeon).", "rev-vdW-DF2 single point on a slab in our DFT code, with a search for lower electronic states, 4 runs (120 to 153 atoms): 63 to 1,671 s each on 16 vCPUs (AMD EPYC, Intel Xeon).", "a search for a fragment's poses with the learned potential PET-MAD (133 atoms): 1,886 s on 16 vCPUs (AMD EPYC).", "a search for a step's saddles with the learned potential PET-MAD, 2 runs (133 to 153 atoms): 2,789 to 3,035 s each on 16 vCPUs (AMD EPYC, Intel Xeon).", "a search for a fragment's poses among spectators with the learned potential PET-MAD (153 atoms): 3,061 s on 16 vCPUs (Intel Xeon).", "rev-vdW-DF2 search for a saddle and its ends in our DFT code, with the learned potential PET-MAD choosing the steps (153 atoms): 3,057 s on 16 vCPUs (Intel Xeon).", "r²SCAN+rVV10 single point on a slab in our DFT code, with a search for lower electronic states, 2 runs (120 to 153 atoms): 257 to 386 s each on 16 vCPUs (AMD EPYC).", "optB88-vdW single point on a slab in our DFT code, with a search for lower electronic states, 2 runs (120 to 153 atoms): 81 to 94 s each on 16 vCPUs (AMD EPYC).", "RPBE single point on a slab in our DFT code, with a search for lower electronic states, 2 runs (120 to 153 atoms): 59 to 103 s each on 16 vCPUs (AMD EPYC).", "rev-vdW-DF2 force constants of an adsorbate by finite differences in our DFT code, 6 runs (153 atoms): 1,573 to 3,395 s each on 16 vCPUs (AMD EPYC, Intel Xeon)."]}